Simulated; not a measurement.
{"formula": "NaCdAs", "space_group": "Pnma", "property": "point defect", "of": {"defect": "interstitial H"}, "method": {"name": "r²SCAN supercell at one k-point, searched from several starting structures in PBEsol, corrected for its size, and set against HSE06's band edges", "program": "VASP 6.6.1, with our DFT code for the band edges and the permittivity, and pydefect 0.10.1 for the correction", "known_error": "Hydrogen's levels were 0.07 eV from measured ones on average in eight semiconductors; formation energies were 0.5 eV off for Schottky and Frenkel pairs, nearly all in halides, and a like calculation of neutral oxygen vacancies was 0.8 eV off; those tests had no host whose gap r²SCAN closes."}, "notes": ["Aligned by the mean electrostatic potential, HSE06's valence-band top lies 0.16 eV below r²SCAN's, and its conduction-band bottom 0.01 eV below r²SCAN's, whose gap is 0.08 eV with the supercell's settings. Unless it is said below, a deep level stays put while those edges move, so its depth changes by that edge's shift.", "H₂ is taken as no richer than at 1000 K and 1 bar, and all else is at 0 K."], "caution": "Some of these results are doubtful; see the notes after them.", "structure": {"cell": {"a": 7.549, "b": 4.461, "c": 8.071}, "sites": [["Na", "4c", 0.018, 0.25, 0.1741], ["Cd", "4c", 0.1507, 0.25, 0.5749], ["As", "4c", 0.2782, 0.25, 0.8912]], "relaxed_in": "r²SCAN", "starting_structure": "a measured one from the Crystallography Open Database"}, "values": {"host_band_gap_eV": 0.23, "stable_charges": [1, 0], "transition_levels": [{"charges": "+1/0", "above_valence_band_eV": 0.23, "below_conduction_band_eV": 0.0, "kind": "shallow donor"}], "formation_energy_with_fermi_level_at_valence_band_top_eV": {"+1": 0.86, "0": 1.09}, "formation_energy_with_fermi_level_in_mid_gap_eV": 0.98, "growth_for_these_energies": {"favours_the_defect": "most", "chemical_potentials_from_elements_at_0_K_eV": {"H": -0.71}, "in_equilibrium_with": ["H₂ gas at 1000 K and 1 bar"]}}, "ground_state": {"method": "r²SCAN", "program": "our DFT code", "energy_above_hull_meV_per_atom": 0, "magnetic_order": "none"}, "notes_on_the_results": {"notes": ["Charges from +1 to −1 were calculated, in a supercell of 48 atoms whose images lie 11.1 Å apart. There, at one mean-value k-point, away from Γ, VASP relaxed ten defect structures with PBEsol, and then, with r²SCAN, the best at each charge that the defect held. A relaxation stops, often at its first step in the second functional, once it is predicted to gain under 4 meV more in the first or 8 meV in the second, and that gain is counted. One that runs out of steps may have up to 50 meV left. The size correction (after Kumagai and Oba) uses a static permittivity of 22, from our DFT code's perturbation theory with r²SCAN. That functional gives this crystal a direct gap of only 0.09 eV, so the permittivity is a rough one, from a coarse k-mesh that avoids the points of high symmetry.", "The level (+1/0) is shallow: no deeper state of its electron was found by a search that began in PBEsol, and a hydrogen-like model with a calculated band mass of 0.056 free-electron masses binds it by under 0.01 eV.", "At a charge of +1, it has 1 As at 1.55 Å.", "With the Fermi level at the valence-band top, the formation energy is 2.64 eV at a charge of −1. By these runs that charge is never stable, and in a larger cell the defect may not keep it.", "Only its likeliest places were calculated, so a lower one may have been missed. With so narrow a gap in r²SCAN the bands are far from parabolic, so the band mass is rough, and so is a shallow level's depth. Only the nearest neighbours are listed, so longer bonds may be left out.", "The remaining notes are on the crystal's structure and ground state.", "Learned potentials relaxed some other structures of this formula and put them higher, and DFT didn't calculate them, so one may still be lower.", "In r²SCAN, a gap as narrow as this crystal's is often half the real one, or less."]}, "run_times": {"this_property": ["Our DFT code, r²SCAN single point (12 atoms, 45 k-points): 13 s on 4 vCPUs (AMD EPYC).", "Our DFT code, HSE06 single point (12 atoms, 54 k-points): 41 s on 16 vCPUs (AMD EPYC).", "Our DFT code, HSE06 single point with band energies, 2 runs (12 atoms, 54 k-points, bands at 4 k-points): 80 to 98 s each on 16 vCPUs (AMD EPYC).", "Our DFT code, r²SCAN single point with band energies (12 atoms, 72 k-points, bands at 4 k-points): 19 s on 4 vCPUs (Intel Xeon).", "Our DFT code, r²SCAN DFPT permittivity and Born charges with their ground state (12 atoms, 45 k-points): 3.4 min on 16 vCPUs (AMD EPYC).", "Our DFT code, r²SCAN DFPT Γ-point phonons with their ground state (12 atoms, 45 k-points): 11 min on 16 vCPUs (AMD EPYC).", "pydefect, finite-size charge corrections, 10 runs: 2 to 3 s each on 4 vCPUs, summing to 23 s.", "Its runs, timed or not, include those on the perfect crystal, and any on an element, but not those behind its hull of competing phases."]}}